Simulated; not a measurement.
{"formula": "TlCaBiO4", "space_group": "Imma", "property": "Bader charges", "method": {"name": "r²SCAN, with Bader's analysis of the density", "program": "our DFT code", "known_error": "In our tests on over 100 crystals, our DFT code's and VASP's mean charges of an element differed by 0.01 e in the median, and by about 0.3 e at most, in perchlorates, where our DFT code's match a calculation with all the electrons."}, "notes": ["A Bader charge is not an oxidation state: in a salt it's usually smaller, and in an alloy it also counts how the atoms share the space.", "Our own script averages the atoms' charges, and gives any maximum of the density on a bond between two like atoms of a non-metal or metalloid to those atoms.", "The values leave out spin–orbit coupling.", "The remaining notes are on the crystal's structure and ground state.", "The gap in r²SCAN is typically 20 to 30% too narrow, by our tests."], "values": {"mean_charges_e": {"Tl": 1.55, "Ca": 1.59, "Bi": 1.89, "O": -1.26}, "mean_basin_volumes_Å3": {"Tl": 16.2, "Ca": 14.7, "Bi": 17.9, "O": 16.8}}, "structure": {"cell": {"a": 6.852, "b": 6.924, "c": 9.787}, "sites": [["Tl", "4c", 0.25, 0.25, 0.25], ["Ca", "4e", 0, 0.25, 0.6221], ["Bi", "4a", 0, 0, 0], ["O", "8h", 0, 0.0236, 0.2427], ["O", "8i", 0.2367, 0.25, 0.0155]], "relaxed_in": "r²SCAN", "starting_structure": "a calculated one from the Alexandria database"}, "ground_state": {"method": "r²SCAN", "program": "our DFT code", "energy_above_hull_meV_per_atom": 103, "magnetic_order": "none"}, "run_times": {"this_property": ["Our DFT code, r²SCAN single point with Bader charges (14 atoms, 192 k-points): 34 s on 4 vCPUs (Intel Xeon)."]}}